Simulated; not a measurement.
{"formula": "La3Y5Se8", "space_group": "R-3m", "property": "plasma frequency and Fermi velocity", "method": {"name": "r²SCAN+rVV10", "program": "The DFT code and BoltzTraP2 26.3.1", "known_error": "In our tests on 28 metals, its plasma frequencies missed the measured ones by 13% in the median and were mostly too high, most of all in the magnets Fe and FeSn, at 1.7 and 2.6 times the measured."}, "notes": ["BoltzTraP2 interpolated the bands from 8672 irreducible k-points. The sums over the Fermi surface are at 300 K, without spin–orbit coupling. The plasma frequency is Drude's, unscreened. All electrons are taken to have one mean free path λ, which isn't calculated. Correlations that make electrons heavier are left out."], "structure": {"cell": {"a": 8.256, "c": 20.535}, "sites": [["La", "9d", 0.5, 0, 0.5], ["Y", "3a", 0, 0, 0], ["Y", "3b", 0, 0, 0.5], ["Y", "9e", 0.5, 0, 0], ["Se", "6c", 0, 0, 0.2565], ["Se", "18h", 0.1625, 0.8375, 0.5876]], "relaxed_in": "r²SCAN+rVV10", "starting_structure": "a calculated one from the Alexandria database"}, "values": {"plasma_frequency_eV": 5.29, "rms_fermi_velocity_1e5_m_per_s": 7.08, "resistivity_times_mean_free_path_1e-16_ohm_m2": 13.4, "lowest_plasma_frequency_eV": 5.21, "highest_plasma_frequency_eV": 5.45, "resistivity_times_mean_free_path_along_best_axis_1e-16_ohm_m2": 12.5, "resistivity_times_mean_free_path_along_worst_axis_1e-16_ohm_m2": 13.9}, "ground_state": {"method": "r²SCAN+rVV10", "program": "dft", "energy_above_hull_meV_per_atom": 9, "magnetic_order": "none"}, "notes_on_the_results": {"notes": ["The plasma frequency is 5.21 eV in the ab plane and 5.45 along c, with a root mean square of 5.29. On their own k-mesh, these sums have 0.54 states per eV and atom at the Fermi level.", "The resistivity times λ is 13.9 × 10⁻¹⁶ Ω m² in the ab plane and 12.5 along c, with a harmonic mean of 13.4."]}, "run_times": {"this_property": ["r²SCAN+rVV10 single point with band energies, 21 runs (16 atoms, 5×5×5 k-mesh): from 12 s (bands at 32 k-points) to 2.1 min (bands at 1,239 k-points) on 16 vCPUs (AMD EPYC), summing to 25 min.", "BoltzTraP2, band interpolation and Boltzmann transport, 6 runs (16 atoms): from 5 s (9 bands, 32 irreducible k-points) to 78 s (10 bands, 3,009 irreducible k-points) on 4 vCPUs (AMD EPYC), summing to 1.9 min.", "BoltzTraP2, band interpolation and Boltzmann transport (16 atoms, 10 bands, 8,672 irreducible k-points): 4.9 min on 32 vCPUs (Intel Xeon).", "Together these used 9.5 vCPU-hours."]}}